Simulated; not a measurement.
{"formula": "BiSn2Te3", "space_group": "Immm", "property": "plasma frequency and Fermi velocity", "method": {"name": "r²SCAN+rVV10", "program": "The DFT code and BoltzTraP2 26.3.1", "known_error": "In our tests on 28 metals, its plasma frequencies missed the measured ones by 13% in the median and were mostly too high, most of all in the magnets Fe and FeSn, at 1.7 and 2.6 times the measured."}, "notes": ["BoltzTraP2 interpolated the bands from 454 irreducible k-points. The sums over the Fermi surface are at 300 K, without spin–orbit coupling. The plasma frequency is Drude's, unscreened. All electrons are taken to have one mean free path λ, which isn't calculated. Correlations that make electrons heavier are left out."], "values": {"plasma_frequency_eV": 4.93, "rms_fermi_velocity_1e5_m_per_s": 8.69, "resistivity_times_mean_free_path_1e-16_ohm_m2": 19.6, "lowest_plasma_frequency_eV": 3.69, "highest_plasma_frequency_eV": 5.71, "resistivity_times_mean_free_path_along_best_axis_1e-16_ohm_m2": 14.0, "resistivity_times_mean_free_path_along_worst_axis_1e-16_ohm_m2": 31.9}, "structure": {"cell": {"a": 4.694, "b": 6.374, "c": 12.84}, "sites": [["Bi", "2a", 0, 0, 0], ["Sn", "4i", 0, 0, 0.3335], ["Te", "2d", 0.5, 0, 0.5], ["Te", "4j", 0.5, 0, 0.1675]], "relaxed_in": "r²SCAN+rVV10", "starting_structure": "a calculated one from the Alexandria database"}, "ground_state": {"method": "r²SCAN+rVV10", "program": "dft", "energy_above_hull_meV_per_atom": 77, "magnetic_order": "none"}, "notes_on_the_results": {"notes": ["The plasma frequency is 5.71 eV along a, 5.16 along b and 3.69 along c, with a root mean square of 4.93. On their own k-mesh, these sums have 0.39 states per eV and atom at the Fermi level.", "The resistivity times λ is 14.0 × 10⁻¹⁶ Ω m² along a, 19.8 along b and 31.9 along c, with a harmonic mean of 19.6.", "The remaining notes are on the crystal's structure and ground state.", "Spin–orbit coupling takes the ground state's density of states at the Fermi level from 0.39 to 0.24 per eV per atom."]}, "run_times": {"this_property": ["r²SCAN+rVV10 single point with band energies (6 atoms, 240 k-points, bands at 77 k-points): 9 s on 4 vCPUs (AMD EPYC).", "r²SCAN+rVV10 single point with band energies, 4 runs (6 atoms, 240 k-points): from 7 s (bands at 192 k-points) to 17 s (bands at 320 k-points) on 16 vCPUs, summing to 47 s.", "BoltzTraP2, band interpolation and Boltzmann transport, 3 runs (6 atoms): from 12 s (5 bands, 454 irreducible k-points) to 13 s (4 bands, 192 irreducible k-points) on 4 vCPUs (AMD EPYC), summing to 38 s.", "Together these used 16 vCPU-minutes."]}}